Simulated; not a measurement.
{"formula": "Cu2CdSiSe4", "space_group": "Pmn2_1", "property": "point defect", "of": {"defect": "Cu on Cd's site"}, "method": {"name": "DD-RSH-CAM supercell at one k-point, with the atoms held where r²SCAN left them after a search in PBEsol, and corrected for its size", "program": "VASP 6.6.1, with our DFT code for the band gap and the permittivities, and pydefect 0.10.1 for the correction", "known_error": "This sort of defect wasn't checked systematically, but donors' levels deeper than 0.1 eV were 0.4 eV from measured ones on average, and anion vacancies' 0.2 eV."}, "notes": ["Charges from +1 to −3 were calculated, in a supercell of 48 atoms whose images lie 9.5 Å apart. There, at one mean-value k-point, away from Γ, VASP relaxed 13 defect structures with PBEsol, and then, with r²SCAN, the best at each charge that the defect held. A relaxation stops, often at its first step in the second functional, once it is predicted to gain under 4 meV more in the first or 8 meV in the second, and that gain is counted. One that runs out of steps may have up to 50 meV left. The size correction (after Kumagai and Oba) uses a static permittivity of 10.0 to 11.0 by axis.", "Where Cu has a partly filled d or f shell, its levels are less sure, since its structures and spins are r²SCAN's, and a hybrid too can misplace such a shell.", "Only the nearest neighbours are listed, so longer bonds may be left out.", "The remaining notes are on the crystal's structure and ground state.", "r²SCAN puts Cu's and Ag's filled d levels too high, so such a compound's gap is typically 0.6 to 1.1 eV too narrow, and can close."], "structure": {"cell": {"a": 8.016, "b": 6.809, "c": 6.569}, "sites": [["Cu", "4b", 0.2521, 0.1755, 0], ["Cd", "2a", 0, 0.6514, 0.0052], ["Si", "2a", 0, 0.3218, 0.5073], ["Se", "2a", 0, 0.2924, 0.1576], ["Se", "2a", 0, 0.6474, 0.6003], ["Se", "4b", 0.2277, 0.1572, 0.635]], "relaxed_in": "r²SCAN", "starting_structure": "a calculated one from the Materials Project"}, "values": {"host_band_gap_eV": 2.12, "stable_charges": [0, -1], "transition_levels": [{"charges": "0/-1", "above_valence_band_eV": 0.79, "below_conduction_band_eV": 1.34}]}, "ground_state": {"method": "r²SCAN", "program": "our DFT code", "energy_above_hull_meV_per_atom": 0, "magnetic_order": "none"}, "notes_on_the_results": {"notes": ["VASP then ran DD-RSH-CAM on two of the defect's structures and on the perfect cell, with the atoms held. Those are the states that were stable in r²SCAN or might become so, and the hybrid hasn't tested any other charge. The valence-band top is the perfect cell's highest level, moved by r²SCAN's step from its k-point to the true top, and the gap of 2.1 eV is DD-RSH-CAM's by our DFT code. DD-RSH-CAM's share of exact exchange falls from 100% at short range to 12% at long range, which is the inverse of the crystal's electronic permittivity, and is half way between at 0.4 Å. In our tests DD-RSH-CAM gives Cu₂O its measured gap, but makes those of CuCl, CuBr and CuI 0.5 to 0.8 eV too wide.", "As the Fermi level rises through the gap, the defect's charge goes from 0 to −1. (0/−1) lies 0.79 eV above the valence-band top and 1.34 eV below the conduction-band bottom. No positive state was found to be stable in the gap.", "Counting from the valence-band top, the study from r²SCAN's energies, in HSE06's gap of 1.6 eV, has (0/−1) shallow, about 0.068 eV from the valence-band top by a hydrogen-like model.", "At a charge of −1, it has 4 Se at 2.43 to 2.49 Å, where Cd had 4 Se at 2.64 to 2.68 Å. At a charge of 0, with one unpaired electron and 90% of the atoms' spin on one Cu, it has 4 Se at 2.43 to 2.48 Å, where Cd had 4 Se at 2.64 to 2.68 Å."]}, "run_times": {"this_property": ["Our DFT code, r²SCAN DFPT permittivity and Born charges with their ground state (16 atoms, 120 k-points, further k-points of its own for the field's response): 2.9 min on 16 vCPUs (AMD EPYC).", "Our DFT code, RPA@r²SCAN dielectric matrix at one q-point with its ground state (16 atoms, 2 k-points, 1,496 empty bands, 150 eV screening cutoff): 28 s on 16 vCPUs (AMD EPYC).", "Our DFT code, DD-RSH-CAM single point (16 atoms, 54 k-points): 3.9 min on 16 vCPUs (AMD EPYC).", "Our DFT code, DD-RSH-CAM's screened stand-in single point with band energies (16 atoms, 54 k-points, bands at 1 k-point): 4.4 min on 16 vCPUs (AMD EPYC).", "Our DFT code, r²SCAN single point (16 atoms, 36 k-points): 22 s on 4 vCPUs (AMD EPYC).", "Our DFT code, HSE06 single point with band energies (16 atoms, 54 k-points, bands at 1 k-point): 3.5 min on 16 vCPUs (AMD EPYC).", "Our DFT code, r²SCAN single point with band energies (16 atoms, 54 k-points, bands at 4 k-points): 33 s on 4 vCPUs (AMD EPYC).", "Our DFT code, r²SCAN DFPT Γ-point phonons, permittivity and Born charges with their ground state (16 atoms, 120 k-points, further k-points of its own for the field's response): 5.0 min on 16 vCPUs (AMD EPYC).", "pydefect, finite-size charge corrections, 16 runs: 2 to 3 s each on 4 vCPUs, summing to 34 s.", "Its runs, timed or not, include those on the perfect crystal, and the semilocal search for the defect's structures."]}}